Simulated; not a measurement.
{"material": "amorphous Hf₉₄Si₆ oxynitride with 40% N", "family": "amorphous high-κ oxides", "design": {"base": "Hf", "second": "Si", "second_percent": 6, "third": null, "third_percent": 0, "fourth": null, "fourth_percent": 0, "nitrogen": 40}, "nominal_atomic_percent": {"Hf": 35.25, "N": 25.0, "O": 37.5, "Si": 2.25}, "method": "One cell of this glass, which learned potentials quenched from the melt and DFT then relaxed. One cell's values scatter about the glass's. Springs kept the hot anions from pairing. So fast a quench leaves more disorder than a real glass has, and the composition may really crystallise or unmix. VASP then calculated the cells in r²SCAN+rVV10 at one k-point, without spin. A cell counts as relaxed if no force is over 0.15 eV/Å. A learned potential proposes how the ions follow a strain or a field, and directions in which it slides are pinned. That can leave one cell's modulus a fifth too high. The moduli are Voigt's averages, an upper bound. Neighbours are counted within 1.32 times the cation's usual distance to its three nearest anions, and their means are over the cations. The mean bond length averages each kind of bond's median. The formation energy is from the elements' crystals and molecules, whose runs had their own cutoff and k-meshes, with no correction. The electrons' responses are plain r²SCAN's. The spectrum is of independent electrons on a finer mesh, with the empty bands raised by HSE06's shift. Tauc's line is fitted where α is 30,000 to 200,000 per cm, and no gap is given where it ends well below the cells' lowest transitions. The index is at 633 nm, from ε∞ in a finite field, with that spectrum's dispersion.", "check_against_measurements": {"summary": "Against measurements on dense films and bulk glasses of oxides and oxynitrides, this method's mean error, and its root-mean-square error in a change, were: density 1% low and 5% (45 cases); Young's modulus 18% low and 21% (29 cases); index 1% high and 3% (34 cases); dielectric constant κ 3% low and 37% (76 cases); Tauc gap 13% low and 23% (31 cases, and 1 with no value). Over amorphous materials of all sorts, they were 1% high and 2% for 50 bond lengths, and 1% high and 13% for 53 coordination numbers. No formation energy or thermal conductivity was compared.", "properties": {"density": {"bar": "met", "least_change_taken_as_resolved": "12%"}, "Young's modulus": {"bar": "missed, with an error in a change of 21% (23% among films), against a bar of 11% and 64% for predicting no change", "least_change_taken_as_resolved": "26%"}, "refractive index": {"bar": "missed, with an error in a change of 4.1% among films, against a bar of 3.5% and 19% for predicting no change", "least_change_taken_as_resolved": "7%"}, "dielectric constant κ": {"bar": "missed, with an error in a change of 37% (45% among films), against a bar of 15% and 90% for predicting no change", "least_change_taken_as_resolved": "57%"}, "Tauc gap": {"bar": "missed, with an error in a change of 23%, against a bar of 9% and 39% for predicting no change", "least_change_taken_as_resolved": "26%"}, "mean bond length": {"bar": "missed, with an error in a change of 2.7% among films, against a bar of 2% and 22% for predicting no change", "least_change_taken_as_resolved": "4%"}, "mean coordination number": {"bar": "missed, with an error in a change of 13% (15% among films), against a bar of 10% and 69% for predicting no change", "least_change_taken_as_resolved": "17%"}}}, "atoms_in_the_cell": {"Hf": 34, "N": 24, "O": 36, "Si": 2}, "density_g_per_cm3": 9.839, "youngs_modulus_gpa": 191.229, "mean_coordination": 5.972, "mean_bond_length_angstrom": 2.121, "formation_energy_ev_per_atom": -2.866, "static_dielectric_constant": 22.595, "refractive_index": 2.389, "tauc_gap_ev": 3.74, "bulk_modulus_gpa": 173.665, "shear_modulus_gpa": 72.629, "electronic_dielectric_constant": 5.415, "hse06_gap_between_levels_at_gamma_ev": 3.871, "failures": [], "structure_from_the_learned_potential": {"cubic_cell_side_angstrom": 10.591, "positions_angstrom": {"Hf": [[1.483, 9.31, 7.715], [4.463, 10.465, 5.608], [1.986, 2.164, 5.827], [10.178, 4.381, 0.218], [9.629, 4.368, 7.556], [4.739, 1.584, 2.534], [8.47, 6.75, 1.828], [7.809, 9.196, 8.826], [4.901, 6.725, 3.264], [6.895, 5.797, 9.673], [4.147, 4.688, 0.363], [1.17, 6.859, 2.711], [6.998, 5.615, 6.426], [2.819, 9.67, 2.36], [4.923, 0.007, 9.591], [10.385, 1.364, 8.208], [0.047, 1.578, 2.384], [7.238, 1.736, 7.065], [7.561, 1.302, 4.057], [4.823, 3.875, 5.044], [2.248, 3.843, 3.02], [2.085, 5.235, 7.856], [10.513, 9.699, 0.406], [7.665, 1.464, 10.16], [2.227, 2.237, 10.542], [9.794, 6.972, 5.651], [9.65, 3.824, 4.252], [6.907, 8.842, 4.697], [4.316, 7.718, 8.048], [7.152, 3.824, 2.105], [4.53, 2.979, 8.198], [6.226, 9.087, 1.503], [2.771, 7.514, 0.013], [10.288, 7.05, 8.709]], "N": [[8.158, 4.73, 0.427], [8.422, 6.009, 8.248], [6.054, 3.628, 6.751], [0.812, 2.504, 4.095], [6.506, 0.289, 5.691], [8.853, 5.009, 5.737], [1.42, 8.443, 1.244], [8.82, 2.501, 2.835], [1.94, 7.215, 8.745], [6.897, 10.153, 10.414], [10.461, 8.314, 7.049], [3.177, 9.076, 6.592], [0.298, 5.06, 9.096], [6.854, 7.706, 2.961], [6.026, 1.571, 8.753], [8.541, 0.346, 8.213], [3.552, 2.995, 1.475], [2.602, 7.821, 3.875], [5.003, 8.214, 4.992], [2.979, 4.005, 9.369], [6.051, 2.75, 3.704], [9.456, 8.476, 9.818], [3.682, 0.211, 3.782], [10.046, 7.618, 3.704]], "O": [[10.367, 6.14, 1.21], [0.335, 10.222, 3.029], [6.488, 2.186, 1.047], [5.638, 4.184, 9.64], [8.669, 2.822, 8.511], [8.608, 2.287, 5.564], [5.743, 9.184, 8.2], [0.842, 3.313, 1.486], [4.342, 8.193, 1.744], [0.788, 10.473, 9.269], [0.53, 5.736, 6.646], [9.443, 0.877, 0.668], [7.104, 7.409, 0.303], [8.671, 10.0, 4.242], [5.868, 6.457, 7.868], [7.825, 7.572, 5.912], [6.438, 10.545, 2.89], [3.378, 2.665, 4.215], [4.501, 6.614, 9.953], [9.003, 8.942, 1.788], [0.7, 5.111, 3.677], [4.448, 0.014, 1.079], [0.389, 2.495, 9.764], [2.617, 5.84, 1.349], [3.628, 5.148, 3.809], [5.628, 5.265, 1.82], [3.134, 3.847, 6.59], [0.533, 3.004, 7.027], [1.706, 0.672, 1.252], [3.383, 6.536, 6.485], [3.435, 1.364, 9.243], [3.84, 1.462, 6.617], [3.484, 9.113, 9.47], [1.083, 0.541, 6.758], [8.431, 5.137, 3.077], [5.926, 5.576, 4.722]], "Si": [[3.355, 7.83, 5.401], [9.688, 9.201, 3.271]]}}, "structure_relaxed_by_dft": {"cubic_cell_side_angstrom": 10.59, "positions_angstrom": {"Hf": [[1.479, 9.292, 7.724], [4.462, 10.455, 5.618], [1.981, 2.158, 5.831], [10.181, 4.367, 0.238], [9.6, 4.338, 7.58], [4.734, 1.596, 2.544], [8.455, 6.759, 1.812], [7.794, 9.18, 8.859], [4.876, 6.735, 3.259], [6.87, 5.807, 9.675], [4.147, 4.69, 0.368], [1.177, 6.853, 2.708], [6.985, 5.618, 6.412], [2.816, 9.688, 2.348], [4.928, 0.015, 9.582], [10.39, 1.339, 8.204], [0.05, 1.576, 2.381], [7.24, 1.697, 7.065], [7.569, 1.306, 4.053], [4.818, 3.869, 5.048], [2.257, 3.834, 3.021], [2.076, 5.223, 7.853], [10.515, 9.697, 0.416], [7.671, 1.506, 10.169], [2.224, 2.238, 10.529], [9.796, 6.97, 5.642], [9.663, 3.836, 4.262], [6.909, 8.841, 4.689], [4.322, 7.717, 8.052], [7.148, 3.844, 2.122], [4.533, 2.983, 8.205], [6.218, 9.11, 1.502], [2.778, 7.51, 0.015], [10.276, 7.037, 8.698]], "N": [[8.154, 4.758, 0.425], [8.405, 6.035, 8.241], [6.06, 3.64, 6.75], [0.821, 2.504, 4.091], [6.516, 0.274, 5.688], [8.853, 4.996, 5.756], [1.428, 8.436, 1.241], [8.822, 2.514, 2.833], [1.938, 7.233, 8.731], [6.893, 10.179, 10.414], [10.459, 8.321, 7.032], [3.172, 9.071, 6.598], [0.289, 5.048, 9.104], [6.84, 7.709, 2.946], [6.027, 1.584, 8.752], [8.544, 0.329, 8.22], [3.552, 2.996, 1.474], [2.635, 7.801, 3.861], [5.009, 8.209, 5.005], [2.969, 4.0, 9.378], [6.053, 2.754, 3.7], [9.477, 8.474, 9.821], [3.683, 0.197, 3.789], [10.058, 7.621, 3.699]], "O": [[10.366, 6.134, 1.216], [0.352, 10.216, 3.011], [6.488, 2.2, 1.06], [5.633, 4.171, 9.645], [8.653, 2.802, 8.552], [8.597, 2.281, 5.573], [5.739, 9.196, 8.187], [0.864, 3.292, 1.48], [4.335, 8.19, 1.728], [0.794, 10.472, 9.272], [0.501, 5.741, 6.692], [9.444, 0.891, 0.668], [7.098, 7.443, 0.27], [8.68, 10.01, 4.235], [5.866, 6.464, 7.867], [7.838, 7.56, 5.879], [6.441, 10.548, 2.906], [3.387, 2.646, 4.201], [4.504, 6.597, 9.947], [9.001, 8.941, 1.789], [0.697, 5.114, 3.676], [4.457, 0.017, 1.089], [0.388, 2.495, 9.75], [2.622, 5.835, 1.354], [3.631, 5.136, 3.791], [5.631, 5.282, 1.804], [3.135, 3.843, 6.592], [0.517, 3.01, 7.016], [1.713, 0.666, 1.246], [3.382, 6.529, 6.487], [3.44, 1.366, 9.24], [3.854, 1.469, 6.611], [3.504, 9.107, 9.486], [1.096, 0.545, 6.761], [8.427, 5.149, 3.087], [5.911, 5.571, 4.714]], "Si": [[3.355, 7.829, 5.406], [9.696, 9.202, 3.271]]}}, "run_times": ["melt and quench on the learned potential PET-MAD-S 1.6 (with VASP's single points, to correct its pressure), 6 runs (96 to 104 atoms): 7,965 to 9,287 s each on 4 vCPUs (AMD EPYC).", "r²SCAN+rVV10 relaxation in VASP, 6 runs (96 to 104 atoms): 227 to 856 s each on 16 vCPUs (AMD EPYC, Intel Xeon).", "r²SCAN response to a field in VASP, 4 runs (96 to 104 atoms): 726 to 1,802 s each on 16 vCPUs (AMD EPYC, Intel Xeon).", "r²SCAN+rVV10 force constants in VASP, 4 runs (96 to 104 atoms): 558 to 687 s each on 16 vCPUs (AMD EPYC, Intel Xeon).", "r²SCAN+rVV10 elastic constants in VASP, 6 runs (96 to 104 atoms): 797 to 1,229 s each on 16 vCPUs (AMD EPYC, Intel Xeon).", "HSE06 levels in VASP, 4 runs (96 to 104 atoms): 171 to 343 s each on 16 vCPUs (AMD EPYC, Intel Xeon).", "r²SCAN optical spectrum in VASP, 4 runs (96 to 104 atoms): 535 to 901 s each on 16 vCPUs (AMD EPYC, Intel Xeon)."]}